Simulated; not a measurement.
{"formula": "ErBi2O4I", "space_group": "P4/mmm", "property": "large polarons", "method": {"name": "r²SCAN, by Fröhlich's model and Feynman's solution of it, from the band masses, the Born charges and the vibrations at Γ", "program": "our DFT code", "known_error": "In our tests on six simple semiconductors and halides, the electrons' coupling lay within 20% of the value that follows from measurements in five (listed by Devreese, arXiv:cond-mat/0004497) and was half of it in CuCl (whose measured phonon we took from memory), and holes, edges of d or f bands and compounds of Pb, Bi or Po weren't tested; none of those tests used our PAW files with 4f in the core."}, "notes": ["Spin–orbit coupling is left out. Where an edge is made of the levels of Bi or I, other than s levels, it can change that carrier's mass severalfold, and the other values change with the mass.", "With 4f held in the core, the band edges are those of the other electrons, and the real crystal may have a 4f level between them.", "Masses are in electron masses, at the polar phonons' energy from each band edge, and α is the Fröhlich coupling. The model leaves out short-range forces, which can trap a carrier whatever its α.", "The remaining notes are on the crystal's structure and ground state.", "Er is calculated as trivalent, with its 4f electrons held in the core, so their moment and levels are left out. Its PAW file is pslibrary's, regenerated with an added f projector that was set by agreement with VASP.", "The gap in r²SCAN is typically 20 to 30% too narrow, by our tests."], "structure": {"cell": {"a": 3.889, "c": 9.667}, "sites": [["Er", "1a", 0, 0, 0], ["Bi", "2h", 0.5, 0.5, 0.2532], ["O", "4i", 0, 0.5, 0.1394], ["I", "1b", 0, 0, 0.5]], "relaxed_in": "r²SCAN", "starting_structure": "a measured one from the Crystallography Open Database"}, "values": {"electron_frohlich_coupling": 1.21, "electron_polaron_binding_meV": 50, "electron_polaron_mass_m_e": 0.29, "hole_frohlich_coupling": 2.92, "hole_polaron_binding_meV": 120, "hole_polaron_mass_m_e": 2.2, "mean_longitudinal_polar_phonon_meV": 42}, "ground_state": {"method": "r²SCAN", "program": "our DFT code", "energy_above_hull_meV_per_atom": 0, "magnetic_order_without_4f_moments": "none"}, "notes_on_the_results": {"notes": ["ε∞ is 5.93 and ε₀ is 24.3, and 1/ε∞ − 1/ε₀, as a mean over directions, is 0.127. The longitudinal polar modes that screen most lie between 10 and 65 meV. One mean stands for them only roughly.", "Electrons, at Γ: the conductivity mass is 0.23, and α uses ⟨√m⟩² = 0.24. Summed over the polar modes, α is 1.21, and with a mean phonon of 41 meV the length √(ħ/2mω) is 19.6 Å. The polaron is bound by 50.5 meV, and its mass is 0.29.", "Holes, at X: the conductivity mass is 0.69, and α uses ⟨√m⟩² = 1.3. Summed over the polar modes, α is 2.92, and with a mean phonon of 39 meV the length √(ħ/2mω) is 8.6 Å. The polaron is bound by 120 meV, and its mass is 2.2. With the band's anisotropy, the coupling adds to the polaron's mass, to first order, as α = 5.03 would in a round band. By direction and band, the masses run from about 0.23 to 100 or more, so one mass stands for them only roughly. The band is no ellipsoid, and by a rough estimate its warping could change the polaron's mass by a tenth to a fifth.", "Each band within 0.12 eV of an edge is calculated out to 0.4 Å⁻¹ from it, and interpolated smoothly between the calculated directions. The conductivity mass is from the carriers' mean squared speed in those bands, by Boltzmann's weights. Their kT is set to two fifths of the phonons' energy, so that a parabolic band's current would be carried at that energy.", "For the coupling and the range of masses, a band is taken as a parabola in each direction, which understates α and the polaron's mass where it flattens further out. Where it doesn't reach the phonons' energy, the parabola is fitted where it comes nearest to that, and is rough. In the coupling, a split-off band counts by its Boltzmann factor at 300 K, or is left out if it's over 0.04 eV away and flat in some direction. A polaron's mass is the conductivity mass times the factor that Feynman's whole solution gives for the ellipsoid that best fits its band."]}, "run_times": {"this_property": ["Our DFT code, r²SCAN DFPT Γ-point phonons, permittivity and Born charges with their ground state (8 atoms, 100 k-points, 400-point k-mesh for the field's response in a reduced basis, 864-point k-mesh for the sum of the electric susceptibility): 94 s on 16 vCPUs (AMD EPYC).", "Our DFT code, r²SCAN single point with band energies, 2 runs (8 atoms, 72 k-points): 11 s (bands at 49 k-points) and 13 s (bands at 56 k-points) on 4 vCPUs (AMD EPYC).", "Our DFT code, r²SCAN single point with band energies (8 atoms, 72 k-points, bands at 169 k-points): 11 s on 16 vCPUs (Intel Xeon).", "Together these used 30 vCPU-minutes."]}}